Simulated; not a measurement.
{"formula": "CsNpVI6", "space_group": "P312", "property": "magnetic ground state among collinear orders", "method": {"name": "r²SCAN+U (U = 1 eV on Np and 1 eV on V)", "program": "dft", "known_error": "On oxides and halides with a U in our tests, it told rightly whether a magnet has a net moment or is an antiferromagnet in 158 of 184, missed measured ordered moments by 0.3 μB on average, and gave an order to 10 of 11 that really have none."}, "notes": ["The moments are spins alone, and a site's is that within a sphere whose radius is about 0.4 of its atom's shortest bond.", "The values with spin–orbit coupling rest on a further run, with no atom moved and the spins started along c. All the others leave it out. A small change in an actinide's spin doesn't show that the coupling matters little.", "The moments on neptunium are the spins alone, without the orbital moment, which opposes the spin and is usually as large or larger. The real moments on neptunium, and their order, may be quite different, or they may vanish.", "In our tests on five chlorides and bromides, the gap in r²SCAN with a U was up to 1.5 eV too narrow."], "caution": "Some of these results are doubtful; see the notes after them.", "values": {"magnetic_order": "ferromagnetic", "kind_of_order_is_decided_in_this_method": false, "net_moment_μB_per_formula_unit": 7.0, "magnetisation_T": 0.18, "site_moments_μB": {"Np": 3.87, "V": 2.73}, "with_spin_orbit": {"sizes_of_spin_moments_μB": {"Np": 3.74, "V": 2.73}, "net_spin_moment_μB_per_formula_unit": 6.89}, "without_it_on_the_same_k_points": {"sizes_of_spin_moments_μB": {"Np": 3.87, "V": 2.73}, "net_spin_moment_μB_per_formula_unit": 7.0}, "list_of_orders": [{"order": "spins opposed in none of the Np–V pairs at 4.44 Å and all of the Np–Np pairs at 8.87 Å", "energy_meV_per_magnetic_atom": 0.0}, {"order": "parallel spins", "energy_meV_per_magnetic_atom": 0}, {"order": "spins opposed in 1/3 of the Np–V pairs at 4.44 Å and all of the Np–Np pairs at 8.87 Å", "energy_meV_per_magnetic_atom": 1.8}, {"order": "spins opposed in all of the Np–V pairs at 4.44 Å and all of the Np–Np pairs at 8.87 Å", "energy_meV_per_magnetic_atom": 4.7}, {"order": "Np opposed to V (spins opposed in all of the Np–V pairs at 4.44 Å and none of the Np–Np pairs at 8.87 Å)", "energy_meV_per_magnetic_atom": 4.7}]}, "structure": {"cell": {"a": 7.698, "c": 8.867}, "sites": [["Cs", "1a", 0, 0, 0], ["Np", "1d", "1/3", "2/3", 0.5], ["V", "1f", "2/3", "1/3", 0.5], ["I", "6l", 0.3713, 0.0226, 0.6957]], "relaxed_in": "r²SCAN+U (U = 1 eV on Np and 1 eV on V)", "starting_structure": "a calculated one from the Alexandria database"}, "ground_state": {"method": "r²SCAN+U", "program": "dft", "energy_above_hull_meV_per_atom": 39}, "notes_on_the_results": {"notes": ["By their coarse meshes of k-points, the list's energies can be several meV off.", "The magnetic order is undecided, since the lowest states are too close to rank with confidence. One of them has opposed spins and no net moment, and the values are for another.", "This is the lowest state found from eight collinear starts. The list's distances and energies, per Np or V atom, are from rougher runs with fewer k-points, on the structure relaxed from parallel spins. With the full k-points, and relaxed only where that promised a gain, the best other state lies within 0.1 meV per Np or V atom of it. The list leaves out further states, from +1.8 up.", "The electrons with a U may settle in several states, and this is the lowest that a search found in this cell. A run that starts from free atoms' orbitals, with high parallel spins, ends instead in another insulating state. That lies 27 meV per atom above the lowest state that a search of the orbitals finds, with both on a starting guess that a learned potential had relaxed and DFT hadn't."]}}